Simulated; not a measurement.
{"formula": "MgHgSn2As4", "space_group": "I-4", "property": "point defect", "of": {"defect": "C on As's site"}, "method": {"name": "r²SCAN+rVV10 supercell at one k-point, searched from several starting structures in PBEsol, corrected for its size, and set against HSE06's band edges", "program": "VASP 6.6.1, with our DFT code for the band edges and the permittivity, and pydefect 0.10.1 for the correction", "known_error": "Twenty-four acceptors' levels were 0.26 eV from measured ones on average, and mostly too deep; formation energies were 0.5 eV off for Schottky and Frenkel pairs, nearly all in halides, and a like calculation of neutral oxygen vacancies was 0.8 eV off."}, "notes": ["Only the nearest neighbours are listed, so longer bonds may be left out.", "The remaining notes are on the crystal's structure and ground state.", "The ground state's two gaps alone don't show whether spin–orbit coupling has inverted the bands."], "caution": "Some of these results are doubtful; see the notes after them.", "structure": {"cell": {"a": 6.095, "c": 11.921}, "sites": [["Mg", "2a", 0, 0, 0], ["Hg", "2c", 0, 0.5, 0.25], ["Sn", "2b", 0, 0, 0.5], ["Sn", "2d", 0, 0.5, 0.75], ["As", "8g", 0.2467, 0.2518, 0.8766]], "relaxed_in": "r²SCAN+rVV10", "starting_structure": "a calculated one from the Open Quantum Materials Database"}, "values": {"host_band_gap_eV": 0.46, "stable_charges": [0, -1], "transition_levels": [{"charges": "0/-1", "above_valence_band_eV": 0.01, "below_conduction_band_eV": 0.44, "kind": "shallow acceptor"}], "formation_energy_with_fermi_level_at_valence_band_top_eV": {"0": 3.34, "-1": 3.35}, "formation_energy_with_fermi_level_in_mid_gap_eV": 3.12, "growth_for_these_energies": {"favours_the_defect": "most", "chemical_potentials_from_elements_at_0_K_eV": {"C": 0.0, "As": -0.03}, "in_equilibrium_with": ["the phases into which the crystal would decompose, in its place", "elemental C", "solid MgSnAs₂ from the Materials Project", "solid MgAs₄ from the Materials Project", "solid SnAs (structure by analogy)"]}}, "ground_state": {"method": "r²SCAN+rVV10", "program": "our DFT code", "energy_above_hull_meV_per_atom": 13, "magnetic_order": "none"}, "notes_on_the_results": {"notes": ["Charges from +1 to −1 were calculated, in a supercell of 48 atoms whose images lie 11.3 Å apart. There, at one mean-value k-point, away from Γ, VASP relaxed ten defect structures with PBEsol, and then, with r²SCAN+rVV10, the best at each charge that the defect held. A relaxation stops, often at its first step in the second functional, once it is predicted to gain under 4 meV more in the first or 8 meV in the second, and that gain is counted. One that runs out of steps may have up to 50 meV left. The size correction (after Kumagai and Oba) uses a static permittivity of 15.8 to 17.1 by axis, from our DFT code's perturbation theory with r²SCAN. That functional gives this crystal a direct gap of only 0.19 eV, so the permittivity is a rough one, from a coarse k-mesh that avoids the points of high symmetry.", "Aligned by the mean electrostatic potential, HSE06's valence-band top lies 0.15 eV below r²SCAN+rVV10's, and its conduction-band bottom 0.15 eV above r²SCAN+rVV10's, whose gap is 0.16 eV with the supercell's settings. These values leave out spin–orbit coupling, which narrows the ground state's gap by 0.09 eV. Unless it is said below, a deep level stays put while those edges move, so its depth changes by that edge's shift.", "The level (0/−1) is shallow: no deeper state of its hole was found by a search that began in PBEsol, and a hydrogen-like model with a calculated band mass of 0.29 free-electron masses binds it by roughly 0.014 eV.", "At a charge of −1, it has 1 Mg at 2.16 Å, 2 Sn at 2.18 Å and 1 Hg at 2.23 Å, where As had 1 Mg at 2.60 Å, 2 Sn at 2.61 Å and 1 Hg at 2.65 Å.", "These energies put the crystal 13 meV per atom above its competing phases of other formulas, which is within the functional's error, so it is taken as level with them, which narrows the chemical potentials' range or fixes them.", "With the Fermi level at the valence-band top, the formation energy is 4.83 eV at a charge of +1. By these runs that charge is never stable, and in a larger cell the defect may not keep it.", "The remaining notes are on the crystal's structure and ground state.", "In r²SCAN+rVV10, a gap as narrow as this crystal's is often half the real one, or less."]}, "run_times": {"this_property": ["Our DFT code, r²SCAN single point, 2 runs (8 atoms): 10 s (4×4×4 k-mesh) and 21 s (200 k-points) on 4 vCPUs (Intel Xeon Platinum 8259CL).", "Our DFT code, r²SCAN single point with band energies, 3 runs (8 atoms, 5×5×5 k-mesh): from 15 s (bands at 3 k-points) to 30 s (bands at 97 k-points) on 4 vCPUs (Intel Xeon), summing to 62 s.", "Our DFT code, HSE06 single point (8 atoms, 75 k-points): 71 s on 16 vCPUs (AMD EPYC).", "Our DFT code, HSE06 single point with band energies (8 atoms, 75 k-points, bands at 3 k-points): 2.0 min on 16 vCPUs (AMD EPYC).", "Our DFT code, r²SCAN single point with band energies (8 atoms, 75 k-points, bands at 4 k-points): 12 s on 4 vCPUs (AMD EPYC).", "Our DFT code, r²SCAN DFPT permittivity and Born charges with their ground state (8 atoms, 4×4×4 k-mesh): 3.4 min on 16 vCPUs (AMD EPYC).", "Our DFT code, r²SCAN DFPT Γ-point phonons with their ground state (8 atoms, 4×4×4 k-mesh): 11 min on 16 vCPUs (AMD EPYC).", "pydefect, finite-size charge corrections, 9 runs: 2 to 4 s each on 4 vCPUs (AMD EPYC), summing to 27 s.", "Its runs, timed or not, include those on the perfect crystal, and any on an element, but not those behind its hull of competing phases."]}}